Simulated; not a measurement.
{"formula": "MnNiIrGa", "space_group": "I-4m2", "property": "Mössbauer parameters", "of": {"nucleus": "193Ir"}, "method": {"name": "r²SCAN", "program": "dft", "known_error": "These runs use the DFT code's usual PAW data, as the ground state did."}, "notes": ["The hyperfine field rests on the calculated magnetic order, leaves out its orbital and dipolar parts, which can be as large, and isn't given as a value. It has hardly been tested at this nucleus, and may be several times off.", "Spin–orbit coupling is left out, which can move the gradients at and beside Ir. In our tests it moved some heavy elements' by next to nothing, and Bi's in Bi₂Se₃ by over half.", "The gradients are those of the magnetic state, whose order, uneven filling of the orbitals or slight distortion can give a site a gradient or an asymmetry that the structure's symmetry forbids.", "The remaining notes are on the crystal's structure and ground state.", "r²SCAN can give a metal moments that are too large, or that the real one lacks, and can choose the wrong order."], "caution": "The crystal's structure or ground state is in some doubt; see the notes after the results.", "structure": {"cell": {"a": 3.928, "c": 6.736}, "sites": [["Mn", "2a", 0, 0, 0], ["Ni", "2c", 0, 0.5, 0.25], ["Ir", "2d", 0, 0.5, 0.75], ["Ga", "2b", 0, 0, 0.5]], "relaxed_in": "r²SCAN", "starting_structure": "a calculated one from the Alexandria database"}, "values": {"sites": {"Ir": {"isomer_shift_mm_per_s": 0.16, "quadrupole_splitting_mm_per_s": 1.67, "Vzz_1e21_V_per_m2": 10.8, "asymmetry": 0, "Vzz_axis": "along c", "contact_hyperfine_field_T": null}}}, "ground_state": {"method": "r²SCAN", "program": "dft", "energy_above_hull_meV_per_atom": 0, "magnetic_order": "antiferromagnetic"}, "notes_on_the_results": {"notes": ["The parameters are for atoms at rest. Velocities are for the γ ray of 73 keV. The splitting has the sign of eQVzz, for the ground level's tabulated quadrupole moment Q of +751 mb (Stone, IAEA, INDC(NDS)-0833, 2021).", "At Ir the calculation gives a contact hyperfine field of zero.", "By Löwdin's projections in the DFT code, Ir's d orbitals hold 8.20 electrons, and dxy + dx²−y² − (dxz + dyz)/2 − dz² is +0.02, with z along the axis of Vzz. These counts move charge from anions to cations, so they compare only between sites with like neighbours, and to about 0.03 electron. A positive imbalance makes Vzz more positive, but uneven p orbitals, which aren't counted, often outweigh it.", "The isomer shift is against Ir metal, from the density at the nucleus by a straight line that is fitted to the measured shifts of 7 sites. So few sites make the known error itself unsure, and five of them are complex ions, which we calculated in salts of our own choice.", "The remaining notes are on the crystal's structure and ground state.", "The crystal's relaxation began in space group F-43m with 4 atoms in the primitive cell, and didn't keep that symmetry.", "Against the structure on which the magnetic orders were first compared, the lowest one's relaxation strains the crystal by up to 12.4%."]}, "run_times": {"this_property": ["r²SCAN single point with electric field gradients (8 atoms, 3,872 k-points, spin-polarised): 46 s on 16 vCPUs (Intel Xeon).", "r²SCAN single point with electric field gradients on a coarser k-mesh as a check (8 atoms, 1,728 k-points, spin-polarised): 4.7 min on 4 vCPUs (Intel Xeon).", "r²SCAN single point (8 atoms, 810 k-points, spin-polarised): 60 s on 4 vCPUs (AMD EPYC).", "Together these used 35 vCPU-minutes."]}}